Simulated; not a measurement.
{"formula": "Pd7Ag", "space_group": "Fm-3m", "property": "plasma frequency and Fermi velocity", "method": {"name": "r²SCAN", "program": "The DFT code and BoltzTraP2 26.3.1", "known_error": "In our tests on 28 metals, its plasma frequencies missed the measured ones by 13% in the median and were mostly too high, most of all in the magnets Fe and FeSn, at 1.7 and 2.6 times the measured."}, "notes": ["BoltzTraP2 interpolated the bands from 2600 irreducible k-points. The sums over the Fermi surface are at 300 K, without spin–orbit coupling. The plasma frequency is Drude's, unscreened. All electrons are taken to have one mean free path λ, which isn't calculated. Correlations that make electrons heavier are left out.", "These are the figures of the magnetic order that is given, and can change much with that order."], "caution": "The crystal's structure or ground state is in some doubt; see the notes after the results.", "structure": {"cell": {"a": 7.868}, "sites": [["Pd", "4a", 0, 0, 0], ["Pd", "24d", 0, 0.25, 0.25], ["Ag", "4b", 0.5, 0.5, 0.5]], "relaxed_in": "r²SCAN", "starting_structure": "a calculated one from the Alexandria database"}, "values": {"plasma_frequency_eV": 6.17, "rms_fermi_velocity_1e5_m_per_s": 4.39, "resistivity_times_mean_free_path_1e-16_ohm_m2": 7.11, "spin_polarisation_of_current_percent": -3}, "ground_state": {"method": "r²SCAN", "program": "dft", "energy_above_hull_meV_per_atom": 3, "magnetic_order": "ferromagnetic"}, "notes_on_the_results": {"notes": ["The mean plasma frequency is 4.29 eV for the majority spin and 4.43 eV for the minority spin, which add in squares. In these sums the two spins have 0.32 and 0.83 states per eV and atom, with root-mean-square velocities of 5.77 and 3.72 × 10⁵ m/s. With one relaxation time, the current's spin polarisation is 3%, in favour of the minority spin.", "The remaining notes are on the crystal's structure and ground state.", "DFT often gives a metal weak moments that the real one lacks, so this one's may not be real."]}, "run_times": {"this_property": ["r²SCAN single point with band energies, 2 runs (8 atoms, 9×9×9 k-mesh, spin-polarised): 21 s (bands at 35 k-points) and 22 s (bands at 72 k-points) on 4 vCPUs (AMD EPYC).", "r²SCAN single point with band energies, 16 runs (8 atoms, 9×9×9 k-mesh, spin-polarised): from 12 s (bands at 323 k-points) to 23 s (bands at 434 k-points) on 16 vCPUs (AMD EPYC), summing to 4.5 min.", "BoltzTraP2, band interpolation and Boltzmann transport, 6 runs (8 atoms): from 29 s (30 bands, 413 irreducible k-points) to 1.9 min (30 bands, 2,600 irreducible k-points) on 4 vCPUs (AMD EPYC), summing to 4.9 min.", "Together these used 95 vCPU-minutes."]}}